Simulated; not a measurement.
{"formula": "BaZrO3", "space_group": "Pm-3m", "property": "the gap's shift by zero-point motion and by warming, and its slope", "method": {"name": "the gap with temperature, starting from the crystal as relaxed in r²SCAN", "program": "VASP 6.6.1; our DFT code; the learned potential PET-OMAD; the learned potential PET-MAD", "settings": {"functional": "r2SCAN"}, "run_in": "r²SCAN", "in_general": "Second-order perturbation theory (Allen, Heine and Cardona, non-adiabatic) shifts the ground state's band edges by PBEsol's or r²SCAN's harmonic phonons, corrected for long polar waves. Thermal expansion comes from a learned potential, which relaxes the crystal itself, and its effect from the ground state's method. Anharmonicity, spin–orbit coupling and excitons are omitted. PBE's zero-point shifts mostly lie within 25% of measured ones (Miglio and others, 2020), and slopes are usually too gentle. A run that names no functional takes r²SCAN where the tool allows that for the crystal, and otherwise PBEsol. In our tests on 15 crystals, r²SCAN's zero-point shifts were 40% over measured ones at the median. PBEsol's shifts are ABINIT's or Quantum ESPRESSO 7.5's, with our own pseudopotentials. r²SCAN's are VASP's, from displaced supercells. Our scripts join the sums and work out α, the expansion, supercells' force constants and, outside ABINIT, the longest waves."}, "structure": {"cell": {"a": 4.205}, "sites": [["Ba", "1a", 0, 0, 0], ["Zr", "1b", 0.5, 0.5, 0.5], ["O", "3c", 0, 0.5, 0.5]], "relaxed_in": "r²SCAN", "starting_structure": "a measured one from the Crystallography Open Database"}, "values": {"zero-point_shift_of_the_gap_with_r²SCAN's_phonons_in_meV": null, "shift_of_the_gap_at_300_K_from_the_static_crystal's_with_r²SCAN's_phonons_in_meV": null, "change_of_the_gap_with_temperature_near_300_K_with_r²SCAN's_phonons_in_meV/K": null, "change_of_the_gap_with_temperature_near_300_K_at_a_fixed_lattice_with_r²SCAN's_phonons_in_meV/K": null, "zero-point_shift_of_the_gap_at_a_fixed_lattice_with_r²SCAN's_phonons_in_meV": null, "shift_of_the_gap_at_300_K_at_a_fixed_lattice_with_r²SCAN's_phonons_in_meV": null, "band_gap_at_300_K_with_r²SCAN's_phonons_in_eV": null, "Fröhlich_coupling_α_of_the_more_strongly_coupled_carrier_with_r²SCAN's_phonons": null}, "notes_on_the_results": {"notes": ["The gap with temperature, by the non-adiabatic theory of Allen, Heine and Cardona in VASP, with r²SCAN's electrons and harmonic phonons in the ground state's own cell: no result. In r²SCAN it has an imaginary phonon, of 4i meV, away from Γ, so there are no harmonic vibrations to average over. So soft a mode depends on the functional and the meshes, and needn't mean that the crystal distorts. That phonon's wave vector is (0.5, 0.5, 0.5), in the reciprocal axes of the printed cell."]}, "run_times": {"this_calculation": ["Our DFT code, r²SCAN single point (5 atoms, 128 k-points): 1 s on 4 vCPUs (Intel Xeon).", "Our DFT code, r²SCAN DFPT permittivity and Born charges with their ground state (5 atoms, 128 k-points, 128-point k-mesh for the field's response in a reduced basis): 31 s on 4 vCPUs (Intel Xeon).", "The learned potential PET-OMAD, relaxation, and quasi-harmonic phonons in supercells (5-atom unit cell): 36 s on 4 vCPUs (AMD EPYC).", "The learned potential PET-MAD, relaxation, and quasi-harmonic phonons in supercells (5-atom unit cell): 65 s on 4 vCPUs (AMD EPYC)."]}}